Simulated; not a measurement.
{"series": "The ions of TaF₄₋ₙClₙ, in the gas", "what_changes": "the number of F ligands that Cl replaces, n", "about": "These values are gathered from the members' own records, and the series may have further members that aren't given here. A pair of members is compared in the methods that have both. The methods disagree on it if two put it in opposite orders, each by more than any stated margin, and it's otherwise too close to tell if one is within that margin. Signs are counted likewise. A percentage is null where the mean size is within the margin. Agreement between methods doesn't show that they're right.", "quantities": [{"quantity": "the vertical ionisation energy, in eV", "methods_and_checks": ["Single points in PySCF, in a triple-zeta basis with diffuse functions (quadruple zeta for CCSD(T)), on ωB97X-D3(BJ) structures, with a shared spin–orbit shift and, unless the value is vertical, zero-point energy. A member may never have been made. The check that follows covers only the members that are marked as within it. On 24 measured vertical ionisation energies of transition metals' compounds (d⁰ and d¹⁰ halides and oxides, metallocenes and two carbonyls), ωB97M-V is off by a mean of 0.22 eV (2.3%), which passes the limit of 5% that was set beforehand, as do its trends."], "members": [{"member": "TaF3Cl", "ωB97M-V": 8.74, "PBE0-D3(BJ)": 8.69, "r²SCAN-D4": 8.58, "B2GP-PLYP-D3(BJ)": 8.59, "CCSD(T)": 8.62}, {"member": "TaF2Cl2", "ωB97M-V": 8.34, "PBE0-D3(BJ)": 8.25, "r²SCAN-D4": 8.12, "B2GP-PLYP-D3(BJ)": 8.13, "CCSD(T)": 8.18}, {"member": "TaFCl3", "ωB97M-V": 8.02, "PBE0-D3(BJ)": 7.91, "r²SCAN-D4": 7.77, "B2GP-PLYP-D3(BJ)": 7.76, "CCSD(T)": 7.83}, {"member": "TaCl4", "ωB97M-V": 7.76, "PBE0-D3(BJ)": 7.63, "r²SCAN-D4": 7.49, "B2GP-PLYP-D3(BJ)": 7.47, "CCSD(T)": 7.55}], "agreement": {"margin": 0.05, "all methods": {"on_each_member's_sign": {"agree": 4, "disagree": 0}, "on_each_pair's_order": {"agree": 6, "disagree": 0}}, "PBE0-D3(BJ) against ωB97M-V": {"on_each_member's_sign": {"agree": 4, "disagree": 0}, "on_each_pair's_order": {"agree": 6, "disagree": 0}, "mean_difference": -0.095, "mean_absolute_difference_as_percent_of_the_mean_size": 1.2, "mean_absolute_difference_in_changes_between_members_as_percent_of_their_mean_size": 8.0}, "r²SCAN-D4 against ωB97M-V": {"on_each_member's_sign": {"agree": 4, "disagree": 0}, "on_each_pair's_order": {"agree": 6, "disagree": 0}, "mean_difference": -0.225, "mean_absolute_difference_as_percent_of_the_mean_size": 2.7, "mean_absolute_difference_in_changes_between_members_as_percent_of_their_mean_size": 11.0}, "B2GP-PLYP-D3(BJ) against ωB97M-V": {"on_each_member's_sign": {"agree": 4, "disagree": 0}, "on_each_pair's_order": {"agree": 6, "disagree": 0}, "mean_difference": -0.227, "mean_absolute_difference_as_percent_of_the_mean_size": 2.8, "mean_absolute_difference_in_changes_between_members_as_percent_of_their_mean_size": 14.4}, "CCSD(T) against ωB97M-V": {"on_each_member's_sign": {"agree": 4, "disagree": 0}, "on_each_pair's_order": {"agree": 6, "disagree": 0}, "mean_difference": -0.17, "mean_absolute_difference_as_percent_of_the_mean_size": 2.1, "mean_absolute_difference_in_changes_between_members_as_percent_of_their_mean_size": 9.2}}}, {"quantity": "the adiabatic ionisation energy, in eV", "methods_and_checks": ["Single points in PySCF, in a triple-zeta basis with diffuse functions (quadruple zeta for CCSD(T)), on ωB97X-D3(BJ) structures, with a shared spin–orbit shift and, unless the value is vertical, zero-point energy. A member may never have been made. Each ion has the lowest form that any start reached. Other isomers weren't searched for, and may lie lower. The check that follows covers only the members that are marked as within it. On 23 measured adiabatic ionisation energies of transition metals' compounds (small oxides, carbonyls, Cp compounds and three monofluorides), ωB97M-V is off by a mean of 0.22 eV (2.9%), which passes the limit of 5% that was set beforehand, as do its trends."], "members": [{"member": "TaF3Cl", "ωB97M-V": 7.54, "PBE0-D3(BJ)": 7.47, "r²SCAN-D4": 7.4, "B2GP-PLYP-D3(BJ)": 7.44, "CCSD(T)": 7.49}, {"member": "TaF2Cl2", "ωB97M-V": 7.45, "PBE0-D3(BJ)": 7.35, "r²SCAN-D4": 7.26, "B2GP-PLYP-D3(BJ)": 7.3, "CCSD(T)": 7.37}, {"member": "TaFCl3", "ωB97M-V": 7.33, "PBE0-D3(BJ)": 7.22, "r²SCAN-D4": 7.11, "B2GP-PLYP-D3(BJ)": 7.14, "CCSD(T)": 7.22}, {"member": "TaCl4", "ωB97M-V": 7.26, "PBE0-D3(BJ)": 7.13, "r²SCAN-D4": 7.02, "B2GP-PLYP-D3(BJ)": 7.02, "CCSD(T)": 7.13}], "agreement": {"margin": 0.05, "all methods": {"on_each_member's_sign": {"agree": 4, "disagree": 0}, "on_each_pair's_order": {"agree": 6, "disagree": 0}}, "PBE0-D3(BJ) against ωB97M-V": {"on_each_member's_sign": {"agree": 4, "disagree": 0}, "on_each_pair's_order": {"agree": 6, "disagree": 0}, "mean_difference": -0.103, "mean_absolute_difference_as_percent_of_the_mean_size": 1.4, "mean_absolute_difference_in_changes_between_members_as_percent_of_their_mean_size": 19.8}, "r²SCAN-D4 against ωB97M-V": {"on_each_member's_sign": {"agree": 4, "disagree": 0}, "on_each_pair's_order": {"agree": 6, "disagree": 0}, "mean_difference": -0.198, "mean_absolute_difference_as_percent_of_the_mean_size": 2.7, "mean_absolute_difference_in_changes_between_members_as_percent_of_their_mean_size": 34.4}, "B2GP-PLYP-D3(BJ) against ωB97M-V": {"on_each_member's_sign": {"agree": 4, "disagree": 0}, "on_each_pair's_order": {"agree": 6, "disagree": 0}, "mean_difference": -0.17, "mean_absolute_difference_as_percent_of_the_mean_size": 2.3, "mean_absolute_difference_in_changes_between_members_as_percent_of_their_mean_size": 47.9}, "CCSD(T) against ωB97M-V": {"on_each_member's_sign": {"agree": 4, "disagree": 0}, "on_each_pair's_order": {"agree": 6, "disagree": 0}, "mean_difference": -0.0925, "mean_absolute_difference_as_percent_of_the_mean_size": 1.3, "mean_absolute_difference_in_changes_between_members_as_percent_of_their_mean_size": 28.1}}}, {"quantity": "the adiabatic electron affinity, in eV", "methods_and_checks": ["Single points in PySCF, in a triple-zeta basis with diffuse functions (quadruple zeta for CCSD(T)), on ωB97X-D3(BJ) structures, with a shared spin–orbit shift and, unless the value is vertical, zero-point energy. A member may never have been made. Each ion has the lowest form that any start reached. Other isomers weren't searched for, and may lie lower. The check that follows covers only the members that are marked as within it. On 36 measured adiabatic electron affinities of transition metals' compounds (mostly oxides and carbonyls, with only two halides), ωB97M-V is off by a mean of 0.20 eV (9.8%), which passes the limit of 12% that was set beforehand, as do its trends."], "members": [{"member": "TaF3Cl", "ωB97M-V": 2.0, "PBE0-D3(BJ)": 1.76, "r²SCAN-D4": 1.69, "B2GP-PLYP-D3(BJ)": 1.96, "CCSD(T)": 2.09}, {"member": "TaF2Cl2", "ωB97M-V": 2.02, "PBE0-D3(BJ)": 1.8, "r²SCAN-D4": 1.8, "B2GP-PLYP-D3(BJ)": 1.96, "CCSD(T)": 2.1}, {"member": "TaFCl3", "note": "In ωB97M-V, TaFCl3⁻ is a mixture of spins (⟨S²⟩ is 0.18, against 0.00 for a pure singlet), and no energy is corrected for that.", "ωB97M-V": 1.99, "PBE0-D3(BJ)": 1.75, "r²SCAN-D4": 1.76, "B2GP-PLYP-D3(BJ)": 1.85, "CCSD(T)": 2.05}, {"member": "TaCl4", "note": "The singlet of TaCl4⁻ lies too close to its triplet to be sure of its spin.", "ωB97M-V": 1.92, "PBE0-D3(BJ)": 1.79, "r²SCAN-D4": 1.7, "B2GP-PLYP-D3(BJ)": 1.74, "CCSD(T)": 1.82}], "agreement": {"margin": 0.05, "all methods": {"on_each_member's_sign": {"agree": 4, "disagree": 0}, "on_each_pair's_order": {"agree": 0, "disagree": 1, "too_close_to_tell": 5}}, "PBE0-D3(BJ) against ωB97M-V": {"on_each_member's_sign": {"agree": 4, "disagree": 0}, "on_each_pair's_order": {"agree": 0, "disagree": 0, "too_close_to_tell": 6}, "mean_difference": -0.207, "mean_absolute_difference_as_percent_of_the_mean_size": 10.5, "mean_absolute_difference_in_changes_between_members_as_percent_of_their_mean_size": 112.9}, "r²SCAN-D4 against ωB97M-V": {"on_each_member's_sign": {"agree": 4, "disagree": 0}, "on_each_pair's_order": {"agree": 2, "disagree": 0, "too_close_to_tell": 4}, "mean_difference": -0.245, "mean_absolute_difference_as_percent_of_the_mean_size": 12.4, "mean_absolute_difference_in_changes_between_members_as_percent_of_their_mean_size": 90.3}, "B2GP-PLYP-D3(BJ) against ωB97M-V": {"on_each_member's_sign": {"agree": 4, "disagree": 0}, "on_each_pair's_order": {"agree": 3, "disagree": 0, "too_close_to_tell": 3}, "mean_difference": -0.105, "mean_absolute_difference_as_percent_of_the_mean_size": 5.3, "mean_absolute_difference_in_changes_between_members_as_percent_of_their_mean_size": 161.3}, "CCSD(T) against ωB97M-V": {"on_each_member's_sign": {"agree": 4, "disagree": 0}, "on_each_pair's_order": {"agree": 3, "disagree": 0, "too_close_to_tell": 3}, "mean_difference": 0.0325, "mean_absolute_difference_as_percent_of_the_mean_size": 4.2, "mean_absolute_difference_in_changes_between_members_as_percent_of_their_mean_size": 190.3}}}, {"quantity": "the peak of the total cross section for ionisation by electrons, in Å²", "methods_and_checks": ["The binary-encounter-Bethe (BEB) model, on PySCF's Hartree–Fock orbitals with its threshold moved to DFT's ionisation energy, or on G₀W₀'s levels from ωB97X-D3(BJ). Both have core potentials beyond Ne. On 1 measured peak cross section of a transition metal's compound, BEB on Hartree–Fock's levels is off by 0.30 Å² (2.0%), but that is too few to judge."], "members": [{"member": "TaF3Cl", "BEB on Hartree–Fock's levels": 9.08, "BEB on G₀W₀'s levels": 10.8}, {"member": "TaF2Cl2", "BEB on Hartree–Fock's levels": 11.2, "BEB on G₀W₀'s levels": 13.1}, {"member": "TaFCl3", "BEB on Hartree–Fock's levels": 13.4, "BEB on G₀W₀'s levels": 15.5}, {"member": "TaCl4", "BEB on Hartree–Fock's levels": 15.6, "BEB on G₀W₀'s levels": 18.0}], "agreement": {"BEB on G₀W₀'s levels against BEB on Hartree–Fock's levels": {"on_each_member's_sign": {"agree": 4, "disagree": 0}, "on_each_pair's_order": {"agree": 6, "disagree": 0}, "mean_difference": 2.03, "mean_absolute_difference_as_percent_of_the_mean_size": 16.5, "mean_absolute_difference_in_changes_between_members_as_percent_of_their_mean_size": 10.3}}}, {"quantity": "the mean static electronic polarisability, in Å³", "methods_and_checks": ["ωB97M-V without its VV10 term, in PySCF, with all electrons in x2c-TZVPPall and diffuse functions. The polarisability is the electronic part alone, from the dipole in small static fields. The check that follows covers only the members that are marked as within it. On 16 measured polarisabilities (of hydrides, halides, three metallocenes and OsO4), ωB97M-V is off by a mean of 0.31 Å³ (3.6%), which passes the limit of 6% that was set beforehand, as do its trends."], "members": [{"member": "TaF3Cl", "ωB97M-V": 8.06}, {"member": "TaF2Cl2", "ωB97M-V": 10.3}, {"member": "TaFCl3", "ωB97M-V": 12.4}, {"member": "TaCl4", "ωB97M-V": 14.7}]}]}